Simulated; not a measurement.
{"formula": "YNi2Si2", "space_group": "I4/mmm", "property": "Bader charges", "method": {"name": "r²SCAN, with Bader's analysis of the density", "program": "our DFT code", "known_error": "In our tests on over 100 crystals, our DFT code's and VASP's mean charges of an element differed by 0.01 e in the median, and by about 0.3 e at most, in perchlorates, where our DFT code's match a calculation with all the electrons."}, "notes": ["A Bader charge is not an oxidation state: in a salt it's usually smaller, and in an alloy it also counts how the atoms share the space.", "Our own script averages the atoms' charges, and gives any maximum of the density on a bond between two like atoms of a non-metal or metalloid to those atoms.", "Electrons between the atoms, as in an electride, count as an atom's unless the density has a maximum there."], "values": {"mean_charges_e": {"Y": 1.74, "Ni": -0.63, "Si": -0.24}, "mean_basin_volumes_Å3": {"Y": 14.3, "Ni": 14.0, "Si": 15.8}}, "structure": {"cell": {"a": 3.954, "c": 9.462}, "sites": [["Y", "2a", 0, 0, 0], ["Ni", "4d", 0, 0.5, 0.25], ["Si", "4e", 0, 0, 0.3715]], "relaxed_in": "r²SCAN", "starting_structure": "a measured one from the Crystallography Open Database"}, "ground_state": {"method": "r²SCAN", "program": "our DFT code", "energy_above_hull_meV_per_atom": 0, "magnetic_order": "none"}, "run_times": {"this_property": ["Our DFT code, r²SCAN single point with Bader charges (5 atoms, 1,200 k-points): 7 s on 4 vCPUs (AMD EPYC)."]}}